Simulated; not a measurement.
{"formula": "CdIn4P4Se", "space_group": "R3m", "property": "point defect", "of": {"defect": "Se vacancy"}, "method": {"name": "HSE06 supercell at one k-point, with the atoms held where r²SCAN+rVV10 left them after a search in PBEsol, and corrected for its size", "program": "VASP 6.6.1, with our DFT code for the band gap and the permittivities, and pydefect 0.10.1 for the correction", "known_error": "Seven anion vacancies' levels were 0.5 eV from measured ones on average."}, "notes": ["Charges from +2 to −2 were calculated, in a supercell of 70 atoms whose images lie 11.1 Å apart. There, at one mean-value k-point, away from Γ, VASP relaxed 13 defect structures with PBEsol, and then, with r²SCAN+rVV10, the best at each charge that the defect held. A relaxation stops, often at its first step in the second functional, once it is predicted to gain under 4 meV more in the first or 8 meV in the second, and that gain is counted. One that runs out of steps may have up to 50 meV left. The size correction (after Kumagai and Oba) uses a static permittivity of 12.1 to 12.2 by axis."], "caution": "Some of these results are doubtful; see the notes after them.", "structure": {"cell": {"a": 4.178, "c": 51.618}, "sites": [["Cd", "3a", 0, 0, 0], ["In", "3a", 0, 0, 0.1957], ["In", "3a", 0, 0, 0.3977], ["In", "3a", 0, 0, 0.5945], ["In", "3a", 0, 0, 0.7967], ["P", "3a", 0, 0, 0.0484], ["P", "3a", 0, 0, 0.2455], ["P", "3a", 0, 0, 0.4475], ["P", "3a", 0, 0, 0.8464], ["Se", "3a", 0, 0, 0.645]], "relaxed_in": "r²SCAN+rVV10", "starting_structure": "a calculated one, made by putting other elements into a structure from the Materials Project or the Crystallography Open Database and relaxing it with the learned potential PET-OMat"}, "values": {"host_band_gap_eV": 1.25, "stable_charges": [2, 0], "transition_levels": [{"charges": "+2/0", "above_valence_band_eV": 0.51, "below_conduction_band_eV": 0.74}]}, "ground_state": {"method": "r²SCAN+rVV10", "program": "our DFT code", "energy_above_hull_meV_per_atom": 11, "magnetic_order": "none"}, "notes_on_the_results": {"notes": ["VASP then ran HSE06 on five of the defect's structures and on the perfect cell, with the atoms held. Those are the states that were stable in r²SCAN or might become so, and the hybrid hasn't tested any other charge. The valence-band top is the perfect cell's highest level, moved by r²SCAN's step from its k-point to the true top, and the gap of 1.2 eV is HSE06's by our DFT code.", "As the Fermi level rises through the gap, the defect's charge goes from +2 to 0. (+2/0) lies 0.51 eV above the valence-band top and 0.74 eV below the conduction-band bottom. It takes more than one electron at once (negative U), and there the charge +1 lies 0.21 eV higher. No negative state was found to be stable in the gap (though the crossing (0/−1) lies only 0.21 eV inside the conduction band).", "Counting from the valence-band top, the study from r²SCAN+rVV10's energies, in the same gap, has (+2/0) at 0.28 eV.", "At a charge of +2, its nearest In (at first 2.61 Å away) moves about 0.45 Å outwards, and its 3 nearest Cd (at first 2.66 Å away) move about 0.45 Å outwards. At a charge of 0, its nearest In (at first 2.61 Å away) moves about 0.65 Å inwards, and its 3 nearest Cd (at first 2.66 Å away) move by up to 0.2 Å outwards and 0.6 Å inwards.", "Not every starting structure settled in the search for a distortion that traps an electron at a charge of +2, so a lower state at a charge of +1 may have been missed.", "The remaining notes are on the crystal's structure and ground state.", "At its size, the gap in r²SCAN+rVV10 is typically 20 to 40% too narrow, by our tests, and can be under half the real one."]}, "run_times": {"this_property": ["Our DFT code, r²SCAN single point, 2 runs (10 atoms): 10 s (49 k-points) and 15 s (196 k-points) on 4 vCPUs.", "Our DFT code, r²SCAN single point with band energies, 2 runs (10 atoms, 121 k-points): 14 s (bands at 3 k-points) and 24 s (bands at 72 k-points) on 4 vCPUs (AMD EPYC).", "Our DFT code, HSE06 single point with band energies (10 atoms, 100 k-points, bands at 1 k-point): 2.1 min on 16 vCPUs (AMD EPYC).", "Our DFT code, r²SCAN single point with band energies (10 atoms, 100 k-points, bands at 4 k-points): 13 s on 4 vCPUs (AMD EPYC).", "Our DFT code, r²SCAN DFPT Γ-point phonons, permittivity and Born charges with their ground state (10 atoms, 121 k-points, 484-point k-mesh for the density and further k-points of its own for the field's response): 2.1 min on 16 vCPUs (AMD EPYC).", "pydefect, finite-size charge corrections, 21 runs: 2 to 5 s each on 4 vCPUs, summing to 61 s.", "Its runs, timed or not, include those on the perfect crystal, and the semilocal search for the defect's structures."]}}